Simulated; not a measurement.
{"formula": "Li2MnBr4", "space_group": "Cmmm", "property": "magnetocrystalline anisotropy and orbital moments", "method": {"name": "r²SCAN with spin–orbit coupling, in the projected form, by second variation", "program": "dft", "known_error": "On insulators with first-row d³ or high-spin d⁵ ions in our tests, it missed the measured anisotropy by up to 0.35 meV per magnetic atom. On eight of those in the DFT code, second variation missed by up to 0.13 meV, which was half of that crystal's measured value, and gave the wrong sign for one with a tiny anisotropy. r²SCAN has no unique form for spins that can tilt. On 60 random magnets with small cells, in the DFT code but with older PAW data and coarser k-meshes, the spin–orbit part in its multicollinear form, which we trust less, differed from the projected form's by a median of 21%, and had the other sign for 6. In the projected form, second variation came within 10% of self-consistent runs for 56 of the 58 of those that had both."}, "notes": ["The anisotropy is for 0 K, and includes the dipolar energy. We haven't tested the orbital moments against measurements.", "An element's sites are numbered as they come in the structure.", "The remaining notes are on the crystal's structure and ground state.", "In our tests on five chlorides and bromides, the gap in r²SCAN with a U was up to 1.5 eV too narrow.", "r²SCAN+U can choose the wrong magnetic order, or give one to a crystal that really has none."], "caution": "Some of these results are doubtful; see the notes after them.", "values": {"anisotropy_constant_MJ_per_m3": 0.029, "anisotropy_energy_meV_per_magnetic_atom": 0.03, "easy_axis": "c", "hard_axis": "b", "direction_is_clear_of_the_known_error": false, "orbital_moments_μB": {"spins along c": {"Mn": 0.012}, "spins along a": {"Mn": 0.013}}}, "structure": {"cell": {"a": 7.798, "b": 11.061, "c": 3.885}, "sites": [["Li", "4e", 0.25, 0.25, 0], ["Mn", "2c", 0.5, 0, 0.5], ["Br", "4g", 0.259, 0, 0], ["Br", "4j", 0, 0.2563, 0.5]], "relaxed_in": "r²SCAN+U (U = 1.7 eV on Mn)", "starting_structure": "a calculated one from the Materials Project"}, "ground_state": {"method": "r²SCAN+U", "program": "dft", "energy_above_hull_meV_per_atom": 3, "magnetic_order": "antiferromagnetic"}, "notes_on_the_results": {"notes": ["In the calculated order, spins are parallel out to 3.89 Å, and opposed in all of the Mn–Mn pairs at 6.77 Å and in none at 7.77 Å. The real crystal's pattern can be another.", "Spin–orbit coupling is added to the collinear state by second variation. In r²SCAN the spin moments within atomic spheres are Mn ±4.52, Br1 ±0.06 μB. This calculation leaves out the U, so its moments and gap differ from the ground state's. Without spin–orbit coupling, and on a rough k-mesh, the gap is about 3.0 eV.", "The easiest direction comes out as c. Spins along a cost 0.0304 meV per magnetic atom more, and along b, the hardest, 0.0912. The barrier between the first two is K = 0.0290 MJ/m³. K is less than semilocal functionals usually miss by in an insulator, so which direction is easier isn't settled.", "In meV per magnetic atom, the energy along a less that along c is made of −0.031 from spin–orbit coupling in second variation and +0.062 from the dipolar fields between the atoms (without a sample's shape). Half the change in each element's spin–orbit energy is Li +0.000, Mn −0.018, Br −0.013. That splits what two elements cause together equally between them, and would add up to the first part if second order were exact.", "Orbital moments are means over a site's atoms, projected on orthogonalised (Löwdin) atomic orbitals, in second variation, and positive where parallel to the atom's spin.", "The dipolar part is summed over the spin density of the run without spin–orbit coupling. It leaves out each atom's field on itself, taking an atom to be all the points that lie nearest to it. With touching spheres as the atoms, it would be +0.061 meV per magnetic atom, in place of +0.062.", "In its projected form, r²SCAN sees the spin density only along the direction that is being tested, so a tilt of the spins away from that direction has no exchange field.", "The finest k-mesh has 240 points, with a smearing of 0.05 eV. The directions are compared by their free energies at that smearing. The PAW data and the cutoff, of 528 eV, are the defaults of the DFT code."]}, "run_times": {"this_property": ["r²SCAN single point (14 atoms, 30 k-points, spin-polarised): 23 s on 4 vCPUs (Intel Xeon).", "NumPy and SciPy, dipolar sum over the spin density: 18 s on 4 vCPUs (Intel Xeon).", "r²SCAN single point with force-theorem magnetic anisotropy, continued from the converged state, 2 runs (14 atoms, 30 k-points, spin-polarised): 95 s and 4.2 min (240-point k-mesh for the non-self-consistent bands) on 4 vCPUs (Intel Xeon).", "Together these used 26 vCPU-minutes."]}}